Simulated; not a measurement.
{"formula": "Sc3C4", "space_group": "P4/mnc", "property": "core-level shift in X-ray photoemission", "of": {"line": "C 1s", "reference": "graphite, in space group 194"}, "method": {"name": "r²SCAN without spin–orbit coupling, with a core electron lifted to the Fermi level on one atom in a supercell of 140 atoms, and the valence electrons relaxed (ΔSCF). Our own script subtracts the reference crystal's result", "program": "VASP 6.6.1", "known_error": "In our tests on 43 lines of metals it missed the measured shifts by 0.3 eV on average, and Pd's and Pt's in intermetallics were about 0.6 too high."}, "notes": ["The sites of C are numbered as the structure lists them, and a value without a site is the mean over its atoms.", "A positive shift is a higher binding energy than the reference's. The initial-state part is from the level's depth in the ground state, and the screening part is positive where the hole is screened less well than in the reference. Satellites, vibrations and surfaces are left out.", "The level's depth is from the crystal's own cell, and the screening part from two runs of the supercell with the same settings, with the hole and without. There the hole's atom is a species of its own, and the others may have softer PAW files.", "The reference was calculated at its measured structure."], "structure": {"cell": {"a": 7.502, "c": 15.034}, "sites": [["Sc", "2a", 0, 0, 0], ["Sc", "4e", 0, 0, 0.3123], ["Sc", "8h", 0.1985, 0.4032, 0], ["Sc", "16i", 0.1, 0.7127, 0.1434], ["C", "4e", 0, 0, 0.1569], ["C", "4e", 0, 0, 0.4574], ["C", "8g", 0.3502, 0.8502, 0.25], ["C", "8h", 0.1063, 0.6966, 0], ["C", "16i", 0.0975, 0.3071, 0.3322]], "relaxed_in": "r²SCAN", "starting_structure": "a calculated one from the Materials Project"}, "values": {"binding_energy_from_the_fermi_level_eV": 282.38, "binding_energy_shift_eV": -2.02, "initial_state_part_eV": -0.99, "screening_part_eV": -1.03, "binding_energy_from_the_fermi_level_by_site_eV": {"C1": 280.73, "C2": 282.12, "C3": 284.58, "C4": 280.69, "C5": 282.61}, "binding_energy_shift_by_site_eV": {"C1": -3.67, "C2": -2.28, "C3": 0.18, "C4": -3.71, "C5": -1.79}, "initial_state_part_by_site_eV": {"C1": -2.36, "C2": -1.18, "C3": 0.85, "C4": -2.39, "C5": -0.81}, "screening_part_by_site_eV": {"C1": -1.3, "C2": -1.1, "C3": -0.67, "C4": -1.32, "C5": -0.98}, "counted_from": "the Fermi level", "reference_counted_from": "the Fermi level"}, "ground_state": {"method": "r²SCAN", "program": "our DFT code", "energy_above_hull_meV_per_atom": 0, "magnetic_order": "none"}, "run_times": {"this_property": ["VASP, r²SCAN ground state with its core levels, 2 runs: 23 s (4 atoms, 7,290 k-points) and 28 min (70 atoms, 100 k-points) on 16 vCPUs (AMD EPYC).", "VASP, r²SCAN ΔSCF core-level binding energy from a ground state and a core-hole run, 6 runs: from 6.3 min (96 atoms, 48 k-points) to 57 min (140 atoms, 18 k-points) on 16 vCPUs, summing to 3.7 h.", "Together these used 66 vCPU-hours.", "Its runs, timed or not, include those on its reference."]}}